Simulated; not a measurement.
{"formula": "Pd8AuAl2", "space_group": "Immm", "property": "optical response and colour of a metal", "method": {"name": "r²SCAN", "program": "dft", "known_error": "In our tests on 21 metals, its reflectance near 633 nm missed the measured one by 4 percentage points in the median, but by 19 to 28 in copper, TiN and AuAl₂, and in an earlier test by 38 in VN."}, "notes": ["The spectrum is that of independent particles, without local fields or spin–orbit coupling. The free electrons' damping isn't calculated, but taken as 0.1 eV. The transitions between bands are smeared by 0.1 eV, and their lifetimes, which would smooth peaks and dips, are left out.", "A reflectance is a flat surface's at normal incidence, and the colour is that of its mirror reflection in daylight. They and ε are means over polarisations. The film is free-standing and has that mean ε, and the sunlight is AM1.5G. The sphere is far smaller than the wavelength, and a value for a range is a mean over photon energy.", "The lowest plasmon is taken as the first energy at which ε₁ rises through zero with an ε₂ under 2, or under 5 if that zero is sharp."], "values": {"unscreened_plasma_energy_of_free_electrons_eV": 4.28, "least_unscreened_plasma_energy_over_polarisations_eV": 4.1, "polarisation_of_plasmon_and_onset": "none, as they are those of the mean ε", "lowest_plasmon_eV": null, "interband_onset_eV": null, "reflectance_percent": {"450 nm": 58, "550 nm": 61, "633 nm": 63, "650 nm": 63}, "permittivity_at_633_nm": {"ε1": -8.2, "ε2": 20}, "interband_ε2": {"0.5 eV": 74, "0.75 eV": 61, "1 eV": 42, "1.25 eV": 33, "1.5 eV": 27, "2 eV": 20, "3 eV": 10, "5 eV": 4.5}, "plasmonic_quality_−ε1/ε2_at_633_nm": 0.4, "colour_CIELAB": {"L*": 82, "a*": 0, "b*": 3, "C*": 3}, "sunlight_absorbed_by_an_opaque_piece_percent": 35, "daylight_through_a_10_nm_film_percent": 24, "width_of_hyperbolic_range_eV": 0.0, "absorption_of_a_small_sphere_in_water_um2_per_um3": {"400 to 700 nm": 18, "700 to 1350 nm": 4.5}, "mean_interband_ε2_from_800_to_2500_nm": 45}, "structure": {"cell": {"a": 4.043, "b": 6.89, "c": 12.027}, "sites": [["Pd", "4g", 0, 0.3065, 0], ["Pd", "4i", 0, 0, 0.1534], ["Pd", "8l", 0, 0.2167, 0.3399], ["Au", "2b", 0, 0.5, 0.5], ["Al", "4j", 0.5, 0, 0.3054]], "relaxed_in": "r²SCAN", "starting_structure": "a calculated one from the Alexandria database"}, "ground_state": {"method": "r²SCAN", "program": "dft", "energy_above_hull_meV_per_atom": 31, "magnetic_order": "none"}, "notes_on_the_results": {"notes": ["The free electrons' plasma energy is 4.28 eV (4.4 along a, 4.1 along b and 4.3 along c). The mean ε₁ first rises through zero at 6.06 eV, but with an ε₂ of 3.6 that is too damped to count as a plasmon. With such a loss a zero counts only if its width is under a fifth of its energy, and this one's width is more than that energy. The mean ε has no plasmon up to 24 eV.", "The mean ε₂ of the transitions between bands is already over 1 at 0.3 eV, the lowest energy that is looked at, so no onset is given.", "At 633 nm, depending on the polarisation, it reflects 62% along a, 62% along b and 64% along c, a contrast of 2 points.", "The absorption of a small sphere of it in water has no strong, clear peak between 0.5 and 5 eV, but rises to 95 μm² per μm³ by 5 eV. The sphere's plasmon needs ε₁ near −3.5 and a small ε₂.", "From 5.88 eV to 6.30 eV, ε₁ is negative for one polarisation and positive for another. But to count as hyperbolic it has to be larger in size than ε₂ in both, and no such range is 0.05 eV wide. Within that stretch it comes nearest at 6.02 eV, where ε is −0.20 + 3.6i along a, −0.09 + 3.7i along b and 0.20 + 3.6i along c.", "The remaining notes are on the crystal's structure and ground state.", "Another structure of this formula, one from Alexandria in space group C2/m, lies 31 meV per atom below the crystal."]}, "run_times": {"this_property": ["r²SCAN single point with independent-particle optics (11 atoms, 432 k-points, 178 bands, k·p interpolation between the k-points): 5.3 min on 4 vCPUs (Intel Xeon)."]}}